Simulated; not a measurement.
{"series": "Ions by the loss of X from BEtX, in the gas", "what_changes": "the ligand X", "about": "These values are gathered from the members' own records, and the series may have further members that aren't given here. A pair of members is compared in the methods that have both. The methods disagree on it if two put it in opposite orders, each by more than any stated margin, and it's otherwise too close to tell if one is within that margin. Signs are counted likewise. A percentage is null where the mean size is within the margin. Agreement between methods doesn't show that they're right.", "quantities": [{"quantity": "the threshold at 0 K of dissociative attachment, with the electron on what is lost, in eV", "methods_and_checks": ["A threshold is the least energy that an electron has to bring for the parts at rest, with no barrier or resonance calculated, and a negative one means that the step gives out energy. Single points in PySCF, in a triple-zeta basis with diffuse functions (quadruple zeta for CCSD(T)), on ωB97X-D3(BJ) structures, with a shared spin–orbit shift and, unless the value is vertical, zero-point energy. A member may never have been made. Each ion has the lowest form that any start reached. Other isomers weren't searched for, and may lie lower. Thresholds of attachment aren't checked against measurements."], "members": [{"member": "e⁻ + BHEt → BEt + H⁻ (X = H)", "ωB97M-V": 2.35, "PBE0-D3(BJ)": 2.79, "r²SCAN-D4": 2.85, "B2GP-PLYP-D3(BJ)": 2.75, "CCSD(T)": 2.38}, {"member": "e⁻ + BMeEt → BEt + CH3⁻ (X = Me)", "ωB97M-V": 3.13, "PBE0-D3(BJ)": 3.58, "r²SCAN-D4": 3.61, "B2GP-PLYP-D3(BJ)": 3.33, "CCSD(T)": 3.05}, {"member": "e⁻ + BEt2 → BEt + C2H5⁻ (X = Et)", "ωB97M-V": 3.25, "PBE0-D3(BJ)": 3.7, "r²SCAN-D4": 3.72, "B2GP-PLYP-D3(BJ)": 3.45, "CCSD(T)": 3.19}, {"member": "e⁻ + BEtCl → BEt + Cl⁻ (X = Cl)", "ωB97M-V": 0.46, "PBE0-D3(BJ)": 0.9, "r²SCAN-D4": 1.0, "B2GP-PLYP-D3(BJ)": 0.67, "CCSD(T)": 0.47}], "agreement": {"margin": 0.05, "all methods": {"on_each_member's_sign": {"agree": 4, "disagree": 0}, "on_each_pair's_order": {"agree": 6, "disagree": 0}}, "PBE0-D3(BJ) against ωB97M-V": {"on_each_member's_sign": {"agree": 4, "disagree": 0}, "on_each_pair's_order": {"agree": 6, "disagree": 0}, "mean_difference": 0.445, "mean_absolute_difference_as_percent_of_the_mean_size": 19.4, "mean_absolute_difference_in_changes_between_members_as_percent_of_their_mean_size": 0.4}, "r²SCAN-D4 against ωB97M-V": {"on_each_member's_sign": {"agree": 4, "disagree": 0}, "on_each_pair's_order": {"agree": 6, "disagree": 0}, "mean_difference": 0.498, "mean_absolute_difference_as_percent_of_the_mean_size": 21.7, "mean_absolute_difference_in_changes_between_members_as_percent_of_their_mean_size": 2.5}, "B2GP-PLYP-D3(BJ) against ωB97M-V": {"on_each_member's_sign": {"agree": 4, "disagree": 0}, "on_each_pair's_order": {"agree": 6, "disagree": 0}, "mean_difference": 0.253, "mean_absolute_difference_as_percent_of_the_mean_size": 11.0, "mean_absolute_difference_in_changes_between_members_as_percent_of_their_mean_size": 6.7}, "CCSD(T) against ωB97M-V": {"on_each_member's_sign": {"agree": 4, "disagree": 0}, "on_each_pair's_order": {"agree": 6, "disagree": 0}, "mean_difference": -0.025, "mean_absolute_difference_as_percent_of_the_mean_size": 2.0, "mean_absolute_difference_in_changes_between_members_as_percent_of_their_mean_size": 4.4}}}, {"quantity": "the threshold at 0 K of dissociative ionisation, in eV", "methods_and_checks": ["A threshold is the least energy that an electron has to bring for the parts at rest, with no barrier or resonance calculated, and a negative one means that the step gives out energy. Single points in PySCF, in a triple-zeta basis with diffuse functions (quadruple zeta for CCSD(T)), on ωB97X-D3(BJ) structures, with a shared spin–orbit shift and, unless the value is vertical, zero-point energy. A member may never have been made. Each ion has the lowest form that any start reached. Other isomers weren't searched for, and may lie lower. The check that follows covers only the members that are marked as within it. On 16 measured thresholds of dissociative ionisation (of halomethanes, three hydrides and three carbonyls), ωB97M-V is off by a mean of 0.25 eV (2.1%), which passes the limit of 3% that was set beforehand, as do its trends."], "members": [{"member": "e⁻ + BHEt → BEt⁺ (rearranged) + H + 2 e⁻ (X = H)", "note": "BEt⁺ has 1 new B–C contact at a bonding distance (1.81 Å). So this value isn't comparable with an intact ion's."}, {"member": "e⁻ + BMeEt → BEt⁺ (rearranged) + CH3 + 2 e⁻ (X = Me)", "note": "BEt⁺ has 1 new B–C contact at a bonding distance (1.81 Å). So this value isn't comparable with an intact ion's."}, {"member": "e⁻ + BEt2 → BEt⁺ (rearranged) + C2H5 + 2 e⁻ (X = Et)", "note": "BEt⁺ has 1 new B–C contact at a bonding distance (1.81 Å). So this value isn't comparable with an intact ion's."}, {"member": "e⁻ + BEtCl → BEt⁺ (rearranged) + Cl + 2 e⁻ (X = Cl)", "note": "BEt⁺ has 1 new B–C contact at a bonding distance (1.81 Å). So this value isn't comparable with an intact ion's."}]}]}